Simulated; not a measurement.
{"formula": "LiBaNpTe3", "space_group": "Cmcm", "property": "relaxed structure and formation energy", "method": {"name": "r²SCAN+rVV10", "program": "dft", "known_error": "On compounds of Pa to Cm in our tests, with or without rVV10, it missed over 50 measured formation enthalpies by 0.07 to 0.08 eV per atom and 147 volumes by 2.2% on average."}, "notes": ["A learned potential took the relaxation's first steps, and DFT finished it. No distortion of lower symmetry was looked for, except any that an order of spins or orbitals brings, so the crystal may be unstable against one.", "The values with spin–orbit coupling rest on a further run, with no atom moved and the spins started along c. All the others leave it out. With Pa to Cm we haven't tested the coupling's effect on the formation energy against measurement, and it can differ much between functionals and between programs.", "The hull is built from a list of measured and predicted phases of these elements, in the same method. Most of those were relaxed by a learned potential and then loosely by DFT, which in a few left the potential's cell as it was.", "In our tests the cohesive energies of Th to Cm missed by up to 1 eV per atom.", "A label such as Te1 counts that element's sites, in the structure's order.", "The formation energy is relative to bcc Li, bcc Ba, α-Np and trigonal Te.", "Our list of phases has no other structure of this formula, so none was compared.", "A partly filled 5f shell has several states in r²SCAN, and a calculation can end in one that is up to 0.1 eV per atom above the lowest, with another gap and another ranking of the magnetic orders.", "The moments on neptunium are the spins alone, without the orbital moment, which opposes the spin and is usually as large or larger. The real moments on neptunium, and their order, may be quite different, or they may vanish.", "Neptunium has no stable isotope, so this crystal is radioactive.", "Its gap is called direct or indirect in the zone of the magnetic cell, which is twice as large as the crystal's primitive cell and folds its bands.", "Its band edges weren't searched for again with spin–orbit coupling, so its gap with that may be too wide. Its two gaps alone don't show whether spin–orbit coupling has inverted the bands.", "With moments on an open 5f shell, the gap in r²SCAN+rVV10 was typically one to two thirds of HSE06's in our tests, both without spin–orbit coupling, which may narrow them.", "With spin–orbit coupling a gap in r²SCAN+rVV10 is usually too narrow, unless the bands are inverted, so it needn't be nearer the real one than the gap without.", "r²SCAN+rVV10 can choose the wrong magnetic order, or give one to a crystal that really has none."], "structure": {"cell": {"a": 4.589, "b": 14.887, "c": 11.702}, "sites": [["Li", "4c", 0, 0.4728, 0.25], ["Ba", "4c", 0, 0.7496, 0.25], ["Np", "4a", 0, 0, 0], ["Te", "4c", 0, 0.0748, 0.25], ["Te", "8f", 0, 0.3612, 0.0624]], "relaxed_in": "r²SCAN+rVV10", "before_relaxation": {"source": "a calculated one from the Open Quantum Materials Database", "space_group": "Cmcm", "cell": {"a": 4.607, "b": 14.894, "c": 11.678}, "sites": [["Li", "4c", 0, 0.4727, 0.25], ["Ba", "4c", 0, 0.7504, 0.25], ["Np", "4a", 0, 0, 0], ["Te", "4c", 0, 0.0735, 0.25], ["Te", "8f", 0, 0.3631, 0.0606]]}}, "values": {"formation_energy_eV_per_atom": -1.592, "energy_above_hull_meV_per_atom": 0, "cohesive_energy_eV_per_atom": 4.3, "band_gap_eV": 0.81, "gap_is_direct": true, "least_direct_gap_eV": 0.81, "density_g_per_cm3": 6.35, "volume_Å3_per_atom": 33.31, "magnetic_order": "antiferromagnetic", "kind_of_order_is_decided_in_this_method": true, "net_moment_μB_per_formula_unit": 0.0, "formation_energy_with_spin_orbit_eV_per_atom": -1.553, "band_gap_with_spin_orbit_eV": 0.56, "dimensions_of_bonding": 3, "is_polar": false, "nearest_neighbours_Å": {"Li–Te": 2.75, "Np–Te": 3.13, "Ba–Te": 3.47}, "neighbours": {"Li": "4 Te at 2.75 Å [LiTe₄ tetrahedron, angles 106 to 113°]", "Ba": "8 Te (2 at 3.47, 4 at 3.58 and 2 at 4.01 Å)", "Np": "6 Te (2 at 3.13 and 4 at 3.17 Å) [NpTe₆ octahedron]", "Te1": "2 Li at 2.75 Å (113° apart), 2 Np at 3.13 Å and 2 Ba at 3.47 Å", "Te2": "1 Li at 2.75 Å, 2 Np at 3.17 Å and 3 Ba (2 at 3.58 and 1 at 4.01 Å)"}, "shortest_distances_of_other_pairs_Å": {"Li–Np": 3.74}, "lowest_mixture_of_other_formulas": [{"formula": "Np2Te3", "space_group": "Pnma", "share_of_atoms": 0.417, "formation_energy_eV_per_atom": -1.35, "structure_is_by_analogy": true}, {"formula": "BaTe", "space_group": "Fm-3m", "share_of_atoms": 0.333, "formation_energy_eV_per_atom": -2.114, "structure_is_from": "the Materials Project"}, {"formula": "Li2Te", "space_group": "Fm-3m", "share_of_atoms": 0.25, "formation_energy_eV_per_atom": -1.178, "structure_is_from": "the Materials Project"}]}, "notes_on_the_results": {"notes": ["Through its 4 Te, Li shares edges with 3 Ba and 4 Np, and corners with 2 Li (Li–Te–Li 113°) and 4 Ba. Through its 8 Te, Ba shares faces with 2 Ba, edges with 3 Li, 4 Ba and 6 Np, and corners with 4 Li and 4 Np. Through its 6 Te, Np shares edges with 4 Li, 6 Ba and 2 Np, and corners with 4 Ba and 2 Np (Np–Te–Np 138°)."]}, "run_times": {"relaxation_and_ground_state": ["The learned potential PET-OMat, first guess at the structure, which DFT may not use (12 atoms): 10 s on 4 vCPUs (Intel Xeon).", "r²SCAN+rVV10 single point, 3 runs (12 atoms, spin-polarised): from 2.0 min (48 k-points, light settings) to 3.3 min (24 k-points) on 4 vCPUs (Intel Xeon), summing to 7.4 min.", "r²SCAN+rVV10 single point, 13 runs (spin-polarised): from 32 s (12 atoms, 48 k-points, light settings) to 18 min (24 atoms, 48 k-points) on 16 vCPUs, summing to 62 min.", "r²SCAN+rVV10 relaxation (12 atoms, 81 k-points, spin-polarised, 6 steps): 3.7 min on 16 vCPUs (Intel Xeon).", "r²SCAN+rVV10 single point with band energies, 3 runs (24 atoms, spin-polarised): from 83 s (20 k-points, bands at 9 k-points) to 4.9 min (48 k-points, bands at 52 k-points) on 16 vCPUs, summing to 8.9 min.", "r²SCAN+rVV10+SOC single point with band energies (24 atoms, 20 k-points, bands at 9 k-points): 15 min on 16 vCPUs (Intel Xeon).", "Together these used 24 vCPU-hours."]}}